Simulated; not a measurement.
{"formula": "YNi2Si", "space_group": "Pnma", "property": "dilute substitutional solute", "of": {"solute": "Ba"}, "method": {"name": "r²SCAN supercell, relaxed in a fixed cell and corrected for its strain", "program": "dft", "known_error": "In pure non-magnetic metals, plain r²SCAN missed 22 measured heats of solution by 0.13 eV on average and up to 0.5, 32 changes of volume by 0.6 Å³ and up to 3.8, with transition metals' the worst, and 18 bindings with a vacancy by 0.07 eV and up to 0.2, and all three heats at saturation were 0.3 to 0.7 eV too high; no compound was checked."}, "notes": ["One atom of Ba took the place of one of Y or Si or Ni in a supercell of 64 atoms that repeats every 10.8 Å, and the atoms were relaxed in the fixed cell. Each of three unlike sites was calculated."], "caution": "Some of these results are doubtful; see the notes after them.", "values": {"replaces": "Y", "heat_of_solution_from_its_element_eV": 2.05, "chemical_potential_of_the_replaced_atom_for_that_heat_from_its_element_eV": -0.67, "heat_of_solution_at_saturation_eV": 2.05, "change_of_volume_Å3_per_solute_atom": 10.1}, "structure": {"cell": {"a": 7.042, "b": 6.312, "c": 5.413}, "sites": [["Y", "4c", 0.0319, 0.25, 0.1514], ["Ni", "8d", 0.1687, 0.058, 0.5894], ["Si", "4c", 0.3747, 0.25, 0.8484]], "relaxed_in": "r²SCAN", "starting_structure": "a calculated one from the Materials Cloud three-dimensional crystals database, as copied in the data set Massive Atomic Diversity"}, "ground_state": {"method": "r²SCAN", "program": "dft", "energy_above_hull_meV_per_atom": 1, "magnetic_order": "none"}, "notes_on_the_results": {"notes": ["Its heat of solution on Y is 2.05 eV, counted from bcc Ba (space group Im-3m). That is for the growth of the host that favours the solute most, with a chemical potential, counted from the element at 0 K, of −0.67 eV for Y, in equilibrium with solid Y₃Ni₄Si₄ (structure by analogy) and solid YNiSi (structure by analogy). The heat would be 4.06 eV on Si and 4.48 eV on Ni, in the growth that favours each. So those differences needn't be site preferences. The Ba prefers the site of Y to that of Si by 2.07 eV where the host is grown poorest in Y, and the site of Y to that of Si by 1.95 eV where it is poorest in Si or Ni. None of the compounds of Ba that were calculated would form first in that growth, so the heat at saturation is the same. The higher the heat at saturation, the less dissolves.", "With the Ba on Y, relaxing moves the nearest atoms: 8 Ni by between 0.02 Å inwards and 0.22 Å outwards; 3 Si by 0.11 Å outwards on average. The Ba ends 0.14 Å off the site, and as nearest neighbours has 9 Ni at 2.85 to 3.34 Å and 4 Si at 3.01 to 3.28 Å. By the cell's stress and the host's bulk modulus, each atom of Ba would swell the crystal by 10.1 Å³, or 67% of a mean atom's volume. For the fixed cell's strain, 0.03 eV has been taken off its energy there. For a large misfit, larger cells changed the heats by up to 0.2 eV in our three tests, and may change them by more. The solute is set against the supercell relaxed without it, which lies 0.07 eV under the undistorted crystal. This state has no moments, and no run started with one on the solute.", "On Si the Ba would change the volume by +21.8 Å³, and has 6 Ni at 2.65 to 2.71 Å and 3 Y at 3.07 Å. On Ni it would change the volume by +24.0 Å³, ends 0.67 Å off the site, and has 4 Ni at 2.72 to 3.04 Å, 3 Si at 2.79 to 3.19 Å and 4 Y at 2.93 to 3.26 Å.", "No site between the atoms was calculated. Each cell was relaxed again after the Ba had been pushed 0.3 Å off its place, so that no symmetry could hold it. That lowered the cell's energy by 0.05 eV for the lone Ba on Y, and the results above are for that form. A lower form may still have been missed. Zero-point motion and the entropy of vibrations are left out.", "The remaining notes are on the crystal's structure and ground state.", "Learned potentials relaxed some other structures of this formula and put them higher, and DFT didn't calculate them, so one may still be lower."]}, "run_times": {"this_property": ["Choice of a supercell: 2 s on 16 vCPUs (AMD EPYC).", "r²SCAN single point, 13 runs: from 11 s (16 atoms, 576 k-points) to 4.9 min (64 atoms, 144 k-points) on 16 vCPUs (AMD EPYC), summing to 35 min.", "r²SCAN relaxation in a fixed cell, 10 runs (64 atoms, 3×3×3 k-mesh): from 72 s (5 steps) to 2.9 min (9 steps) on 16 vCPUs (AMD EPYC), summing to 18 min.", "Together these used 14 vCPU-hours.", "Its runs, timed or not, include those on the perfect crystal, but not any shared ones behind its elements' energies and its competing phases."]}}